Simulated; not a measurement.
{"formula": "CuMnHfSe4", "space_group": "Imma", "property": "electric field gradients and quadrupole couplings", "method": {"name": "r²SCAN", "program": "dft", "known_error": "In our tests on 74 crystals, none a known magnet or with a U, 83 quadrupole couplings lay typically 10% from the measured ones, but small ones can be far off, and in four salts with nearly degenerate d orbitals Fe's Mössbauer splittings were mostly 1.6 to 3 times too large."}, "notes": ["The gradients are for atoms at rest. Vzz is the tensor's principal value of largest size. A coupling is the size of eQVzz/h, for the isotope's tabulated quadrupole moment Q (Stone, IAEA, INDC(NDS)-0833, 2021). A site's number counts its element's sites in the structure's order.", "Spin–orbit coupling is left out, which can move the gradients at and beside Hf. In our tests it moved some heavy elements' by next to nothing, and Bi's in Bi₂Se₃ by over half.", "The gradients are those of the magnetic state, whose order, uneven filling of the orbitals or slight distortion can give a site a gradient or an asymmetry that the structure's symmetry forbids. Where it makes a site's atoms differ, the largest is given. An NQR line leaves out the hyperfine field of that order, which would split it.", "The remaining notes are on the crystal's structure and ground state.", "Without a U, r²SCAN can turn an insulating sulfide or selenide with moments into a metal, as r²SCAN did GaV₄S₈ in our tests, though most such metals had no gap in HSE06 either.", "r²SCAN can give a metal moments that are too large, or that the real one lacks, and can choose the wrong order."], "caution": "Some of these results are doubtful; see the notes after them.", "structure": {"cell": {"a": 7.581, "b": 7.627, "c": 10.73}, "sites": [["Cu", "4e", 0, 0.25, 0.6181], ["Mn", "4a", 0, 0, 0], ["Hf", "4c", 0.25, 0.25, 0.25], ["Se", "8h", 0, 0.004, 0.2469], ["Se", "8i", 0.236, 0.25, 0.0023]], "relaxed_in": "r²SCAN", "starting_structure": "a calculated one, made by putting other elements into a structure from the Materials Project or the Crystallography Open Database and relaxing it with the learned potential PET-OMat"}, "values": {"sites": {"Cu": {"Vzz_1e21_V_per_m2": -1.52, "asymmetry": 0.9, "Vzz_axis": "along a", "isotope": "63Cu", "quadrupole_coupling_size_MHz": 8.07, "highest_NQR_line_MHz": 4.54}, "Mn": {"Vzz_1e21_V_per_m2": 1.33, "asymmetry": 0.06, "isotope": "55Mn", "quadrupole_coupling_size_MHz": 10.6, "highest_NQR_line_MHz": 3.18}, "Hf": {"Vzz_1e21_V_per_m2": 4.84, "asymmetry": 0.36, "isotope": "177Hf", "quadrupole_coupling_size_MHz": 394, "highest_NQR_line_MHz": 83.4}, "Se1": {"Vzz_1e21_V_per_m2": 8.47, "asymmetry": 0.6}, "Se2": {"Vzz_1e21_V_per_m2": -10.5, "asymmetry": 0.26}}}, "ground_state": {"method": "r²SCAN", "program": "dft", "energy_above_hull_meV_per_atom": 22, "magnetic_order": "ferromagnetic"}, "notes_on_the_results": {"notes": ["At Cu, a coarser mesh of k-points changes the gradient by 6%.", "By Löwdin's projections, Cu's d orbitals hold 9.75 electrons, and dxy + dx²−y² − (dxz + dyz)/2 − dz² is 0.00, with z along the axis of Vzz. These counts move charge from anions to cations, so they compare only between sites with like neighbours, and to about 0.03 electron. A positive imbalance makes Vzz more positive, but uneven p orbitals, which aren't counted, often outweigh it.", "At Mn, Hf, Se1 and Se2, a coarser mesh of k-points may change the gradient by up to a quarter, or by 0.04 × 10²¹ V/m² where it is small.", "Where the asymmetry is near 1, Vzz's sign and axis say little."]}, "run_times": {"this_property": ["r²SCAN single point with electric field gradients, 2 runs (14 atoms, spin-polarised): 70 s (300 k-points) and 2.0 min (576 k-points) on 16 vCPUs (AMD EPYC).", "r²SCAN single point (14 atoms, 300 k-points, spin-polarised): 81 s on 16 vCPUs (AMD EPYC).", "Together these used 73 vCPU-minutes."]}}